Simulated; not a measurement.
{"what": "the Ga 2p XPS line, atom by atom", "series": ["the Ga 2p line in this stack, by the atom's bonds and depth, with typical atoms of the commonest and the most unlike bondings", "the core lines of SiO₂ on the polar faces of GaN and of stacks of the same bonding, by the channel's share of Al", "the Ga 2p line of Ga in each bonding at an interface, from that of the GaN there, by the stack"], "stack": "SiO₂ on the polar faces of GaN", "model": "The clean cell has 266 atoms and is 11.5 × 11.5 Å in the plane. It repeats 12 Å of GaN and 13 Å of amorphous SiO₂, with no vacuum. In the plane the GaN has r²SCAN's lattice constant (a = 3.184 Å). The film is one small, fully bonded network of about 2.3 g/cm³, which stands in for the glass. Interface 1 has 12 Ga–O bonds to the film. Interface 2 has seven N–Si and four N–Ga bonds to the film, with four Ga atoms in the film beside it. Both faces' bonding was chosen by counting electrons, to fill every bond and to offset the crystal's polarisation. The cell has one threefold Ga atom and three threefold O atoms. The cell is one of 48 networks that were annealed by switching bonds under a model of springs, with six H atoms on chosen sorts of site. The learned potential PET-MAD relaxed the lowest, and r²SCAN chose among eight for a low energy, a clean gap, a small field in the channel and a usual density. The cell was aged until 47 anneals and pushes with PET-MAD proposed nothing that r²SCAN put 0.01 eV lower. r²SCAN then relaxed its atoms and its period. A real interface has many local structures, and this is only one.", "method": "XPS binding energies by ΔSCF in VASP 6.6.1, with plane waves to 420 eV and PAW potentials, in the screened hybrid HSE06, the meta-GGA r²SCAN and the GGA PBEsol, each self-consistent. A binding energy is the total energy with one core electron taken from one atom, less the ground state's, with the atoms held. The valence electrons relax about the hole. The hole is spherical and has no spin, and the other core electrons are frozen, so there are no multiplets, spin–orbit splittings, satellites or widths. The structures were relaxed beforehand in our DFT code's HSE06. The runs have the one k-point (¼, ¼, ¼). The electron leaves the cell, and the hole's periodic images are removed by this study's own solution of Komsa and Pasquarello's model, with the layers' calculated optical permittivities. That leaves a lone hole at its nearest interface, with the thick layer on each side going on for ever, and with any layer of under 8.5 Å between them as it is. No layer has free carriers. The PAW files are Ga_d, H, N, O and Si_GW. VASP's warning from BRMIX comes once, as a charged cell's run starts from neutral atoms' densities, and is harmless there. Where mixing didn't settle, a run went on by direct minimisation, and any error from FEXCP is that first try's.", "known_errors": "Against measurements, this study's HSE06 values (r²SCAN's at metals) were off on average by 0.32 eV (28.4%) in 55 shifts of atoms at interfaces or defects (with the right sign in 50 of the 51 of 0.3 eV or more), 0.33 eV (12.1%) in 16 shifts between layers (with the right sign in 16 of the 16 of 0.3 eV or more) and 0.42 eV (42% of a typical shift of 1 eV) in 38 lines counted from another element's or from a metal's Fermi level. Our marks are 25% with nine right signs in ten for each of the first two groups, and 0.5 eV for the third. By those, the first misses. Without GeO₂'s values, whose miss led us to change Ge's PAW file, the first group was 0.29 eV (26.6%) off, and the first misses. 49 more measured values have no calculated one. A measured peak's assignment to a bonding is itself often inferred, and some were measured on another shell, as Ga's and Ge's 3d. Of the shifts in the first two groups, Ga's 6 were 0.39 eV (55%) off, too small. As a test of the frozen core, HSE06's shifts between gas molecules were set against all-electron ΔSCF in PySCF: Ga 2p was, on average over 2 shifts, 0.08 eV (5%) too large. In r²SCAN, a cell of twice the area moved six shifts in three clean stacks by up to 0.04 eV (4% of a shift of 1 eV), and a 4 × 4 mesh of k-points by up to 0.01. A shift between two layers includes this model's interface dipole. Its error can only be judged from the band offsets, which have the functional's own error too. In our DFT code's HSE06 its barrier for holes from GaN into amorphous SiO₂, at its (0001) face, is 1.16 eV (53%) under the median of 4 laboratories' measurements, which span 1.4 eV. In our DFT code's HSE06 its barrier for holes from GaN into amorphous SiO₂, at its (000-1) face, is 1.60 eV (60%) under the median of 2 laboratories' measurements, which span 1.1 eV.", "conventions": "A shift is positive where the binding energy is higher, and counts from a layer's mean line in the clean stack: Ga 2p from that of the GaN. A mean line is that of the layer's regular inner atoms, with their mean initial state and the mean screening of up to three of them. A shift's initial-state part is that of the core's Kohn–Sham level in the ground state, and its final-state part is the rest, which comes from how the hole is screened. Each binding energy is calculated as a difference from the same line in a gas. A shift uses no measured value. The valence edge of GaN is its bulk's, at the layer's middle in the clean stack, in each functional's own bands, and a crystal's includes spin–orbit coupling. Its distance from this cell's last filled level is our DFT code's, with r²SCAN's for PBEsol. A measurement from the Fermi level is higher by that level's height over the edge. An IAO charge is an atom's charge in our DFT code's intrinsic atomic orbitals, in HSE06, without the hole. Atoms keep their numbers in the clean stack. A depth counts from the plane that divides two layers, which an interface's own atoms can lie on either side of. Interface 1 is the Ga face, (0001), of GaN under SiO₂. Interface 2 is the N face, (000-1), of GaN under SiO₂.", "mean_lines": [{"line": "Ga 2p", "layer": "GaN", "inner_atoms": 45, "of_which_a_hole_counts_in_the_mean": 1, "shift_eV": "the zero", "Ga 2p binding energy from the valence edge of GaN, less that of gaseous GaCl₃ from the vacuum, eV": {"HSE06": -11.11, "r²SCAN": -10.52, "PBEsol": -10.16}, "standard_deviation_of_their_initial_state_shifts_in_PBEsol_eV": 0.11, "slope_of_the_layer's_initial_state_shifts_along_z_in_PBEsol_eV_per_nm": -0.02, "part of the line that is screening by the other layers, in the continuum model, eV": 0.05}], "atoms_with_a_hole": [{"atom": "Ga90", "place": "5.9 Å into the GaN from interface 1", "bonds_angstrom": {"N75": 1.945, "N74": 1.947, "N105": 1.949, "N69": 1.951}, "iao_charge": 0.86, "Ga 2p shift, eV": {"HSE06": 0.0, "r²SCAN": 0.0, "PBEsol": 0.0}, "parts_of_PBEsol's_shift_eV": {"initial_state": 0.0, "final_state": 0.0}}, {"atom": "Ga144", "place": "1.0 Å into the GaN from interface 1", "bonds_angstrom": {"N126": 1.874, "N131": 1.886, "N132": 1.89}, "bond_angles_degrees": [116, 117, 118], "iao_charge": 0.97, "Ga 2p shift, eV": {"HSE06": 0.92, "r²SCAN": 0.84, "PBEsol": 0.8}, "parts_of_PBEsol's_shift_eV": {"initial_state": 0.74, "final_state": 0.06}}, {"atom": "Ga148", "place": "0.9 Å into the GaN from interface 1", "bonds_angstrom": {"N123": 1.926, "N130": 1.935, "N122": 1.942, "O152": 1.943}, "iao_charge": 0.96, "Ga 2p shift, eV": {"HSE06": 0.33, "r²SCAN": 0.29, "PBEsol": 0.27}, "parts_of_PBEsol's_shift_eV": {"initial_state": 0.04, "final_state": 0.23}}, {"atom": "Ga138", "place": "0.7 Å into the GaN from interface 1", "bonds_angstrom": {"H156": 1.531, "N125": 1.963, "N124": 1.965, "N122": 1.992}, "iao_charge": 0.66, "Ga 2p shift, eV": {"HSE06": -0.45, "r²SCAN": -0.42, "PBEsol": -0.42}, "parts_of_PBEsol's_shift_eV": {"initial_state": -0.46, "final_state": 0.04}}, {"atom": "Ga161", "place": "1.2 Å into the amorphous SiO₂ from interface 2", "bonds_angstrom": {"O163": 1.801, "O162": 1.818, "O164": 1.832, "N3": 1.983}, "iao_charge": 1.14, "Ga 2p shift, eV": {"HSE06": 0.21, "r²SCAN": 0.2, "PBEsol": 0.21}, "parts_of_PBEsol's_shift_eV": {"initial_state": -0.67, "final_state": 0.88}}, {"atom": "Ga26", "place": "1.3 Å into the GaN from interface 2", "bonds_angstrom": {"N8": 1.921, "N10": 1.936, "N13": 1.977, "N41": 1.991}, "iao_charge": 0.86, "Ga 2p shift, eV": {"HSE06": 0.21, "r²SCAN": 0.2, "PBEsol": 0.19}, "parts_of_PBEsol's_shift_eV": {"initial_state": 0.05, "final_state": 0.14}}], "agreement_of_the_functionals_on_those_shifts": {"margin": 0.1, "all methods": {"on_each_atom's_sign": {"agree": 5, "disagree": 0, "too_close_to_tell": 1}, "on_each_pair's_order": {"agree": 12, "disagree": 0, "too_close_to_tell": 3}}, "r²SCAN against HSE06": {"on_each_atom's_sign": {"agree": 5, "disagree": 0, "too_close_to_tell": 1}, "on_each_pair's_order": {"agree": 12, "disagree": 0, "too_close_to_tell": 3}, "mean_difference": -0.0183, "mean_absolute_difference_as_percent_of_the_mean_size": 8.0, "mean_absolute_difference_in_changes_between_atoms_as_percent_of_their_mean_size": 8.5}, "PBEsol against HSE06": {"on_each_atom's_sign": {"agree": 5, "disagree": 0, "too_close_to_tell": 1}, "on_each_pair's_order": {"agree": 12, "disagree": 0, "too_close_to_tell": 3}, "mean_difference": -0.0283, "mean_absolute_difference_as_percent_of_the_mean_size": 10.8, "mean_absolute_difference_in_changes_between_atoms_as_percent_of_their_mean_size": 12.1}}, "PBEsol's initial-state shifts of all the Ga atoms, with no hole": [{"layer": "GaN", "bonded_to": "three N and one H", "atoms": 2, "mean_eV": -0.53, "range_eV": [-0.6, -0.46]}, {"layer": "GaN", "bonded_to": "three N", "atoms": 1, "mean_eV": 0.74}, {"layer": "GaN", "bonded_to": "four N", "atoms": 60, "mean_eV": 0.01, "range_eV": [-0.31, 0.36]}, {"layer": "GaN", "bonded_to": "three N and one O", "atoms": 12, "mean_eV": -0.03, "range_eV": [-0.49, 0.5]}, {"layer": "amorphous SiO₂", "bonded_to": "three O and one N", "atoms": 4, "mean_eV": -0.74, "range_eV": [-0.94, -0.4]}], "median minutes for one hole on 32 CPUs, with each functional starting from the last one's orbitals": {"PBEsol": 9.5, "r²SCAN": 8.7, "HSE06": 62.5}, "run_times": ["single points of the ground state in VASP, in PBEsol, then r²SCAN, then HSE06 (266 atoms): 4,218 s on 32 vCPUs (Intel Xeon).", "single points with a core hole in VASP, in PBEsol, then r²SCAN, then HSE06, 6 runs (266 atoms): 3,992 to 7,386 s each on 32 vCPUs (AMD EPYC)."]}